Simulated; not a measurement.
{"formula": "Na2PbUO6", "space_group": "R3", "property": "refractive index and optical absorption", "method": {"name": "r²SCAN with spin–orbit coupling, by independent particles, with the shift that would give HSE06's gap without the coupling, and without excitons, local fields or phonons", "program": "dft", "known_error": "In our tests it missed 15 measured gaps of compounds of Tl, Pb or Bi by 0.4 eV on average, mostly too low, and eight refractive indices were 4% too high."}, "notes": ["Each transition is smeared by 0.1 eV, which limits how well an onset is placed.", "The remaining notes are on the crystal's structure and ground state.", "Where empty 5f levels set the gap, that in r²SCAN can be far narrower than a hybrid functional's, and we haven't tested it against measurement.", "With spin–orbit coupling a gap in r²SCAN is usually too narrow, so it needn't be nearer the real one than the gap without."], "caution": "Some of these results are doubtful; see the notes after them.", "structure": {"cell": {"a": 5.735, "c": 14.518}, "sites": [["Na", "3a", 0, 0, 0], ["Na", "3a", 0, 0, 0.4984], ["Pb", "3a", 0, 0, 0.2282], ["U", "3a", 0, 0, 0.7268], ["O", "9b", 0.0005, 0.4062, 0.4705], ["O", "9b", 0.0788, 0.7291, 0.3076]], "relaxed_in": "r²SCAN", "starting_structure": "a calculated one from the Alexandria database"}, "values": {"refractive_index_at_long_wavelengths": 2.15, "electronic_permittivity": 4.61, "refractive_index_at_589_nm": 2.26, "refractive_index_at_589_nm_by_polarisation": {"across c": 2.27, "along c": 2.26}, "birefringence_at_long_wavelengths": 0.007, "birefringence_at_589_nm": 0.01, "abbe_number": null, "onset_of_direct_absorption_at_1_per_μm_eV": 2.9, "onset_above_band_gap_eV": 0.19, "onset_of_direct_absorption_at_10_per_μm_eV": 3.41, "direct_absorption_at_589_nm_per_μm": 0, "efficiency_of_an_ideal_solar_cell_0.5_μm_thick_by_direct_absorption_percent": 5.8}, "ground_state": {"method": "r²SCAN", "program": "dft", "energy_above_hull_meV_per_atom": 27, "magnetic_order": "none"}, "notes_on_the_results": {"notes": ["Every transition is moved up by 0.95 eV, which without the coupling would make the least direct gap 3.07 eV, as in HSE06. The coupling narrows r²SCAN's least direct gap by 0.35 eV, to 1.77 eV, which the shift makes 2.72 eV. It narrows r²SCAN's band gap by 0.21 eV, and the same change turns the 2.92 eV in HSE06 into 2.71 eV.", "The polarisations' onsets lie close together: their spread, from where one reaches 1 per μm to where all do, is 0.04 eV.", "Up to 10 eV, the mean ε₂, smoothed by 0.1 eV, has peaks of 4.0 at 4.9 eV, 6.1 at 6.0 eV and 6.4 at 7.0 eV.", "The mean index rises by 0.1113 from 656 to 486 nm, for an Abbe number of 11.4, which doesn't count, since the crystal absorbs at or near those wavelengths.", "Sunlight (AM1.5G) offers 3.9 mA/cm² above the band gap of 2.71 eV, of which a film 500 nm thick on a mirror, with no reflection at its front, absorbs 2.6. With only the radiative loss of a perfect absorber with that gap, a film's efficiency would be 5.8%.", "Without the coupling, by the same functional and shift, absorption would reach 1 per μm at 3.21 eV, which is 0.29 eV above its band gap of 2.92 eV; the spread between polarisations would be 0.09 eV; the index at 589 nm would be 2.25; the Abbe number would be 13.6; a film's efficiency would be 2.7%.", "With an empty 5f shell, the real absorption can begin far under HSE06's gap. UO₃'s begins about 1 eV under it (Wei et al., Chem. Sci. 16, 6744, 2025), and uranyl salts absorb from 2.5 eV (Skrodzki et al., Sci. Rep. 8, 11629, 2018), though our HSE06 gives UO₂F₂ a gap of 5.0 eV. r²SCAN misplaces the f levels of uranium, so the transitions from or to them are unreliable."]}, "run_times": {"this_property": ["r²SCAN single point (10 atoms, 4×4×4 k-mesh): 5 s on 4 vCPUs (AMD EPYC).", "HSE06 single point (10 atoms, 4×4×4 k-mesh): 11 s on 16 vCPUs (AMD EPYC).", "r²SCAN+SOC single point with band energies (10 atoms, 4×4×4 k-mesh, with a search for the band edges over many further k-points): 16 s on 16 vCPUs (AMD EPYC).", "r²SCAN+SOC single point with independent-particle optics (10 atoms, 98 k-points, 6,272-point k-mesh for the optics, 86 empty bands): 24 min on 32 vCPUs (Intel Xeon).", "r²SCAN single point with independent-particle optics (10 atoms, 98 k-points, 6,272-point k-mesh for the optics, 84 bands): 2.2 min on 16 vCPUs (Intel Xeon).", "r²SCAN single point with independent-particle optics (10 atoms, 5×5×5 k-mesh, 84 bands, k·p interpolation between the k-points): 28 s on 4 vCPUs (AMD EPYC).", "Together these used 13 vCPU-hours."]}}